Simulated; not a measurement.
{"formula": "In3AlAs4", "space_group": "P-43m", "property": "surface energy and band edges", "of": {"face": "(2 1 0)", "terminations": ["half a plane of As, with 2 In at 0.58 Å beneath it as cut", "half a plane of As, with As at 0.12 Å and InAl at 0.75 Å beneath it as cut"]}, "method": {"name": "r²SCAN+rVV10 on a slab, with HSE06 for the band edges that are marked so", "program": "dft", "known_error": "We haven't tested such a face's values against measurement."}, "notes": ["The surface stress is rough: in our test on one face of a metal, it went from 0.8 to 1.9 N/m with the mesh and the thickness.", "The cut leaves half of one plane on each side, and a face that ends in a whole plane can have very different values.", "The cut breaks 8.2 In–As (2.63 Å) and 1.9 Al–As (2.47 Å) bonds per nm², for the two new faces together.", "The slab's two sides differ, so its energy and stress are their means, and any pair of numbers is in the order of the terminations.", "The slab is bare and stoichiometric. A learned potential (PET-OMat) chose its cut and starting positions, from which r²SCAN+rVV10 relaxed it, with its middle held. A reconstruction may have been missed."], "caution": "Some of these results are doubtful; see the notes after them.", "values": {"mean_surface_energy_J_per_m2": 1.03, "ionisation_energy_eV": null, "electron_affinity_eV": null, "mean_tensile_surface_stress_averaged_over_directions_N_per_m": 1.4, "outer_atoms_move_out_from_slab_middle_A": [{"As": -0.15}, {"As": 0.04}]}, "structure": {"cell": {"a": 5.972}, "sites": [["In", "3c", 0, 0.5, 0.5], ["Al", "1a", 0, 0, 0], ["As", "4e", 0.2391, 0.2391, 0.2391]], "relaxed_in": "r²SCAN+rVV10", "starting_structure": "an ordered model of a disordered alloy, made by putting other elements into a structure from the Materials Project or the Crystallography Open Database and relaxing it with the learned potential PET-OMat", "slab": {"atoms": 96, "thickness_A": 16.0, "surface_cell": {"a": 11.94, "b": 13.35, "gamma": 90.0}}}, "ground_state": {"method": "r²SCAN+rVV10", "program": "dft", "energy_above_hull_meV_per_atom": 8, "magnetic_order": "none"}, "notes_on_the_results": {"notes": ["Once relaxed, the slab seems to have an electric field inside, which tilts its levels from one face to the other. So its levels are unreliable, and aren't given as values.", "Relaxing forms new As–As bonds of 2.56 Å.", "It moves In atoms by up to 1.3 Å, so the values are of a face that has rearranged, and may no longer end as it was cut.", "The slab has next to no gap, because its faces have states of their own or charge passes between them. Moments or a larger reconstruction could open a gap and lower the energy.", "Another cut of this face gives 0.97 J/m², as the mean of its two sides.", "Another cut of this face gives 1.01 J/m².", "The remaining notes are on the crystal's structure and ground state.", "At its size, the gap in r²SCAN+rVV10 is typically 20 to 40% too narrow, by our tests, and can be under half the real one."]}, "run_times": {"this_property": ["The learned potential PET-OMat, first guess at the structure, which DFT may not use (8 atoms): 8 s on 4 vCPUs (Intel Xeon).", "The learned potential PET-OMat, screening and relaxations of candidate slabs, 4 runs (at most 128 atoms): from 69 s (1 face) to 5.0 min (9 faces) on 16 vCPUs (AMD EPYC), summing to 9.0 min.", "r²SCAN+rVV10 single point, 22 runs: from 14 s (24 atoms, 25 k-points, cell with vacuum) to 7.8 min (96 atoms, 25 k-points, cell with vacuum) on 16 vCPUs (AMD EPYC), summing to 38 min.", "r²SCAN+rVV10 single point, 8 runs: from 10 s (8 atoms, 150 k-points) to 67 s (8 atoms, 931 k-points) on 4 vCPUs (AMD EPYC), summing to 3.9 min.", "r²SCAN+rVV10 relaxation in a fixed cell, 11 runs (cell with vacuum): from 12 s (32 atoms, 16 k-points, 2 steps) to 6.0 min (64 atoms, 4 k-points, 21 steps) on 16 vCPUs (AMD EPYC), summing to 24 min.", "r²SCAN+rVV10 single point with band energies, 5 runs (cell with vacuum): from 29 s (32 atoms, 25 k-points, bands at 20 k-points) to 9.6 min (96 atoms, 25 k-points, bands at 14 k-points) on 16 vCPUs (AMD EPYC), summing to 19 min.", "r²SCAN+rVV10 single point with band energies (8 atoms, 5×5×5 k-mesh, bands at 1 k-point): 7 s on 4 vCPUs (AMD EPYC).", "HSE06 single point (8 atoms, 5×5×5 k-mesh): 11 s on 16 vCPUs (AMD EPYC).", "HSE06 single point, 3 runs (cell with vacuum): from 4.6 min (24 atoms, 9 k-points) to 12 min (32 atoms, 6 k-points) on 16 vCPUs (AMD EPYC), summing to 23 min.", "HSE06 single point, 2 runs (64 atoms, 4 k-points, cell with vacuum): 66 min to 3.2 h each on 32 vCPUs.", "Together these used 169 vCPU-hours.", "These runs were for 6 cuts of its faces together."]}}